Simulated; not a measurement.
{"formula": "YNi11Si", "space_group": "C2/m", "property": "orbital make-up of the electronic states", "method": {"name": "r²SCAN, with Löwdin's projections of the states", "program": "our DFT code", "known_error": "In our tests on 61 crystals, our DFT code and VASP agreed within 0.05 eV on a centre and 1 point on a share nine times in ten, but another choice of orbitals often changes a share by 10 to 60% of itself, and typically moves a centre by 0.1 eV, or by 0.3 for an early metal's d and 0.7 for a metal's p."}, "notes": ["Our DFT code projects the states on free atoms' orbitals, made orthogonal by Löwdin's method, and our own script averages over energy, so counts and shares are approximate.", "A shell's centre is the mean energy of the middle 80% of its filled states, over all its element's atoms, and its marks are the means around their 10% and 90% points. Its count includes its share of the bonds, so a formally empty shell has one too.", "Energies are from the Fermi level, and states are counted down to −12 eV, or −17 for Y 4d and Si 3p. A shell may have gaps between its marks, so its centre is a mean and needn't be a level. Weight in a distant band can pull a mark far out, and the centre too.", "Densities of states are of both spins, and are converged to about 5%, except beside narrow peaks and in dips. Those at the Fermi level are averaged over about 0.1 eV, so beside a steep edge they take in its tail.", "The rest of the states lies in shells that aren't named, such as most elements' outer s, or in no orbital, as between the atoms. Most metals' empty p shells aren't projected on, so their neighbours' counts and shares take in part of that weight.", "The d shell of Y is wide enough to take in part of the neighbours' states, so its weight in the filled states and at the Fermi level can be too high.", "The remaining notes are on the crystal's structure and ground state.", "r²SCAN can give a metal moments that are too large, or that the real one lacks, and can choose the wrong order."], "values": {"filled_shells": {"Y 4d": {"electrons_per_atom": 2.3, "centre_eV": -3.03, "lower_mark_eV": -5.9, "upper_mark_eV": -0.9}, "Ni 3d": {"electrons_per_atom": 8.8, "centre_eV": -2.2, "lower_mark_eV": -4.0, "upper_mark_eV": -0.7}, "Si 3p": {"electrons_per_atom": 3.2, "centre_eV": -4.85, "lower_mark_eV": -6.9, "upper_mark_eV": -1.7}}, "states_at_the_fermi_level_per_eV_per_atom": 1.04, "mean_states_per_eV_per_atom_in_ranges_from_the_fermi_level": {"−1.5 to 0 eV": 1.78, "−0.3 to 0 eV": 0.95, "0 to 0.3 eV": 1.1, "0 to 1.5 eV": 0.58}, "shares_at_the_fermi_level_percent": {"Ni 3d": 89, "Si 3p": 2, "Y 4d": 2, "the rest": 8}, "states_at_the_fermi_level_per_eV_per_atom_of_its_element": {"Y 4d": 0.26, "Ni 3d": 1.08, "Si 3p": 0.26}}, "structure": {"cell": {"a": 4.619, "b": 11.499, "c": 6.156, "beta": 110.16}, "sites": [["Y", "2a", 0, 0, 0], ["Ni", "2c", 0, 0, 0.5], ["Ni", "4e", 0.25, 0.25, 0], ["Ni", "8j", 0.1029, 0.3877, 0.2289], ["Ni", "8j", 0.1661, 0.178, 0.3536], ["Si", "2d", 0, 0.5, 0.5]], "relaxed_in": "r²SCAN", "starting_structure": "a calculated one from the Alexandria database"}, "ground_state": {"method": "r²SCAN", "program": "our DFT code", "energy_above_hull_meV_per_atom": 42, "magnetic_order": "ferromagnetic"}, "notes_on_the_results": {"notes": ["Within 1.5 eV of the Fermi level the density of states, per eV and atom and averaged over about 0.1 eV, is highest (2.78) at −1.20 eV. Within 1.5 eV of the Fermi level it is lowest (0.37) at +1.20 eV."]}, "run_times": {"this_property": ["Our DFT code, r²SCAN single point with density of states (13 atoms, 486 k-points, 3,072-point k-mesh for the density of states, spin-polarised): 4.2 min on 16 vCPUs (AMD EPYC)."]}}